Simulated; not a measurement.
{"title": "H₂O breaking the Ge–O back bond of (*O)₃GeF, on α-cristobalite SiO₂(101) with 4.9 single silanols per nm²", "sort": "cleavage of a back bond", "process": "chemical etching, by neutral molecules or atoms in a vacuum, with no ions, light or solvent", "equation": "(*O)₃GeF + H₂O(g) → (*O)₂GeF(OH) + *OH", "notation": "A star marks an atom that is bound to the rest of the solid, a dot a dangling bond, and (g) one molecule or atom in the gas.", "surface": "α-cristobalite SiO₂(101) with 4.9 single silanols per nm². Ge took the place of the reacting Si atom. On the reacting Ge atom, F took the place of OH.", "molecules": ["H₂O, water"], "series": [{"series": "A molecule breaks one of a surface atom's bonds (the proton's relay: none; the surface: α-cristobalite SiO₂(101) with 4.9 single silanols per nm²; the site: 1; the bond: to *O (a back bond); the atom's end groups: F; the atom's bonds to the solid: 3; the reacting element: Ge)", "what_changes": "the etchant", "here": "H₂O"}, {"series": "A molecule breaks one of a surface atom's bonds (the etchant: H₂O; the proton's relay: none; the surface: α-cristobalite SiO₂(101) with 4.9 single silanols per nm²; the site: 1; the bond: to *O (a back bond); the atom's end groups: F; the atom's bonds to the solid: 3)", "what_changes": "the reacting element", "here": "Ge"}, {"series": "A molecule breaks one of a surface atom's bonds (the etchant: H₂O; the proton's relay: none; the surface: α-cristobalite SiO₂(101) with 4.9 single silanols per nm²; the site: 1; the atom's end groups at first: F; the reacting element: Ge; the kind of bond: one to the solid; the earlier steps' gas: HF)", "what_changes": "the number of earlier steps on that atom", "here": "0, (*O)₃GeF, bond to *O (a back bond)"}], "method": {"slab": "The slab was cut from the bulk crystal, with two sheets of tetrahedra. Its lowest layers are held at the bulk's places, and their cut bonds are capped with H. Its top was annealed with the learned potential PET-MAD-S 1.6, and r²SCAN+rVV10 then chose among several forms. For this record DFT relaxed all but the 40 held atoms of the slab's 111 (GeSi₃₁H₁₅O₆₃F), in a periodic cell of 12.86 by 12.86 Å at 99° (1.63 nm²) that is 22.5 Å high. The cell's sides and the held atoms' places were set beforehand, with our DFT code, another plane-wave PAW code.", "dft": "Plane-wave PAW DFT in VASP 6.6.1, with a cutoff of 500 eV, the Γ point alone, Gaussian smearing of 0.01 eV and a dipole correction. Each gas is one molecule in a box, at the same cutoff. The PAW datasets are VASP's F_GW_new, Ge_d, H_GW, O_GW_new and Si, whose projectors are applied in real space on slabs. Structures were converged on r²SCAN+rVV10's own forces, to 0.03 eV/Å unless a doubt says otherwise, by our optimiser, in which a learned potential only chooses the next point. Each energy is then a single point from a fresh start, with its total moment held at a whole number. Where a closed shell on a slab had orbitals that polarise easily, or a narrow gap, a start with opposed moments was tried too, and a triplet if that won, if the gap was narrow or, in r²SCAN+rVV10, if one atom had filled and empty levels close together. A molecule with a small gap was tried at other total moments. Other methods began from r²SCAN+rVV10's moments, and on a slab kept an open shell's total. The lowest state is given, and that search can miss a lower one. The values in HSE06-D3(BJ), rev-vdW-DF2 and RPBE are such single points on r²SCAN+rVV10's structures, and not those methods' own minima or saddles. RPBE has no dispersion term, so can put a state that dispersion binds, as it does a large adsorbed molecule, far too high. Short launches in RPBE start each run, seed its spins, and print the charges of r²SCAN+rVV10's orbitals, which they then hold still. Their energies and forces, of which VASP can warn, aren't used. HSE06's exact exchange is on VASP's coarser grid (PRECFOCK = Fast), which by an estimate puts about 1% of such cases off by 0.02 to 0.05 eV, or over 10% of a small value.", "search": "Paths were searched with the potential PET-MAD (PET-MAD-S 1.6, learned from r²SCAN without spin), with D3(BJ) added. From 3 choices of reacting atoms it relaxed 179 poses with the bonds half made, tried to climb from 27 of them to saddles, and drove the bonds from 16 other starts, and found 42 paths, repeats included. 3 of the lowest paths were then tried in DFT. The record gives one that runs downhill from the gas if there is one, and otherwise the lowest, preferring those without side reactions. Each saddle has a negative curvature in DFT, and was followed down on both sides. A lower path, or another reaction altogether, may exist. Any barrier between the gas and the path's start wasn't searched for in DFT. Beside those counts, a second search from 40 new starts, with another learned potential, offered DFT no further path. The lowest product was also sought by a second search, from new starts.", "clusters": "A value “on a cluster” is the slab's in HSE06-D3(BJ), plus the named method's less HSE06-D3(BJ)'s on H7FGeO4Si, which is cut from each structure around the reacting atoms, with H on its 5 cut bonds. A gas is its own cluster. Those runs are PySCF's, all-electron and scalar-relativistic (X2C), with density fitting and no counterpoise correction. The functionals are in x2c-TZVPPall with added diffuse functions, and the VV10 and rVV10 terms are evaluated on densities that were converged without them. CCSD(T) is on restricted Hartree–Fock orbitals in x2c-TZVPPall, with a frozen core, and without the empty natural orbitals that MP2 and HSE06 hardly fill. MP2 adds those orbitals and the step to x2c-QZVPPall with diffuse functions, without extrapolating. Whatever the cluster leaves out, such as most of a molecule's binding by dispersion, stays the hybrid's. As a test of the cut, the change from r²SCAN+rVV10 to HSE06-D3(BJ) in the barrier differs by 0.00 eV between cluster and slab, or 0% of that value. In six steps of deposition, ωB97M-V's values on a cluster lay a mean 0.07 eV (6%) from its values on the whole slab in our DFT code, mostly binding more, and 0.19 eV (25%) for one adsorption.", "zero_point_terms": "They are harmonic, from the vibrations of 9 atoms at and around the reacting bonds, with all the others held. DFT's are from central differences of 0.03 Å, which soften the turning of an X–H, so that a free H₂'s or HF's reads up to about 200i cm⁻¹. "}, "known_errors": ["Where 17 saddles from the same search were set against experiments, mostly for small molecules on silicon and metals, r²SCAN+rVV10's energy from the gas was off by 0.38 eV on average (70% of their mean size), and too low in 16. Against seven measured activation energies of eliminations from silanes, halodisilanes and germanes in the gas, r²SCAN+rVV10 with zero-point terms was off by 0.18 eV on average (8%), and missed our mark on the changes between like reactions (0.28 eV off, or about 100% of their mean size). On those molecules ωB97M-V (7%) and CCSD(T) (5%) met our marks. The highest step of one atom's removal didn't predict the measured activation energies of eight whole etches of Si and SiO₂, and missed our mark. Three of those, all by halogens or their atoms, had a stage for which no path to a stable product was found, and the other five were off by 0.8 eV on average (about 80%). These checks, and any counts of repeated searches, are from calculations in our DFT code, another code. The quickest 26 of 28 steps that were searched afresh in both codes had the same sort of outcome, though in one a search found only a part of the path. Their r²SCAN+rVV10 barriers and other energies differed by a mean 0.018 eV (under 2%), and by at most 0.05 eV but for two reaction energies (0.13 and 0.28 eV), whose searches probably found different products. The other 2 weren't compared.", "In a random 44 steps with a whole barrier, a harder search from another seed moved that by a mean 0.04 eV (3%), and lowered no highest saddle by over 0.05 eV, but in two it found only a barrier 0.3 or 0.5 eV (5 or 48%) higher. Of eight with a partial or stray path, it lowered one by 1.05 eV (75% of those barriers' mean). Of 11 with no barrier, it gave a saddle in one. ", "Energies are electronic ones, extrapolated to no smearing, with no zero-point, thermal or entropy terms and no spin–orbit coupling. They hold for this slab and coverage, and the slab's size wasn't varied for this case."], "doubts": ["Some of these results are doubtful; see the notes after them."], "reacting_bonds": {"mechanism_searched": "The reacting Ge atom gains OH, and the O atom from which it parts gains H.", "site_and_mechanism": "directly", "bonds_to_form": ["Ge81–O112", "O57–H113"], "bonds_to_break": ["O112–H113", "Ge81–O57"]}, "outcome": "One saddle was found on the path.", "values": [{"quantity": "barrier", "definition": "The energy of the saddle less that of the adsorbed complex. The path itself starts 0.59 eV above the latter, and no barrier between those two was calculated.", "eV": {"r²SCAN+rVV10": 1.31, "CCSD(T) on a cluster": 1.63, "HSE06-D3(BJ)": 1.44, "rev-vdW-DF2": 1.28, "RPBE": 1.48, "ωB97M-V on a cluster": 1.48}, "agreement": "The slab's 3 methods with dispersion span 0.16 eV, or 12% of r²SCAN+rVV10's value.", "zero_point_term_to_add_eV": {"r²SCAN+rVV10": -0.09}}, {"quantity": "saddle's energy from the gas", "definition": "The energy of the saddle less that of the reactants apart. It's negative where the saddle lies below the gas's level.", "eV": {"r²SCAN+rVV10": 0.59, "CCSD(T) on a cluster": 0.96, "HSE06-D3(BJ)": 0.77, "rev-vdW-DF2": 0.62, "RPBE": 1.13, "ωB97M-V on a cluster": 0.81}, "agreement": "The slab's 3 methods with dispersion agree on the sign, and span 0.18 eV, or 31% of r²SCAN+rVV10's value. RPBE, without dispersion, has the same sign as r²SCAN+rVV10.", "zero_point_term_to_add_eV": {"r²SCAN+rVV10": 0.01}}, {"quantity": "reverse barrier", "definition": "The energy of the saddle less that of the path's end.", "eV": {"r²SCAN+rVV10": 0.69, "CCSD(T) on a cluster": 0.89, "HSE06-D3(BJ)": 0.76, "rev-vdW-DF2": 0.65, "RPBE": 0.81, "ωB97M-V on a cluster": 0.82}, "agreement": "The slab's 3 methods with dispersion span 0.11 eV, or 16% of r²SCAN+rVV10's value.", "zero_point_term_to_add_eV": {"r²SCAN+rVV10": -0.09}}, {"quantity": "adsorption energy", "definition": "The energy of the adsorbed complex less that of the reactants apart. It's negative where the gas binds, before it reacts. Only places near the reacting sites were searched.", "eV": {"r²SCAN+rVV10": -0.72, "CCSD(T) on a cluster": -0.66, "HSE06-D3(BJ)": -0.67, "rev-vdW-DF2": -0.66, "RPBE": -0.35, "ωB97M-V on a cluster": -0.67}, "agreement": "The slab's 3 methods with dispersion agree on the sign, and span 0.06 eV, or 8% of r²SCAN+rVV10's value. RPBE, without dispersion, has the same sign as r²SCAN+rVV10.", "zero_point_term_to_add_eV": {"r²SCAN+rVV10": 0.1}}, {"quantity": "reaction energy", "definition": "The energy of the path's end less that of the reactants apart. It's negative where the step releases energy. The product is the minimum in which this path ends, and may not be the lowest.", "eV": {"r²SCAN+rVV10": -0.1, "CCSD(T) on a cluster": 0.07, "HSE06-D3(BJ)": 0.01, "rev-vdW-DF2": -0.03, "RPBE": 0.32, "ωB97M-V on a cluster": 0.0}, "agreement": "The slab's 3 methods with dispersion lie on both sides of zero, and span 0.11 eV. RPBE, without dispersion, has the opposite sign to r²SCAN+rVV10. CCSD(T) on a cluster has the opposite sign to r²SCAN+rVV10.", "zero_point_term_to_add_eV": {"r²SCAN+rVV10": 0.1}}, {"quantity": "reaction energy to the lowest product found", "definition": "The same equation's energy, to the lowest product of a separate search over sites and conformers, which a learned potential proposed and DFT relaxed. No path to that product was calculated. This case's series take this value. Its route or site: directly. In it O57 is bonded to H113 and Si53; Ge81 is bonded to F111, O85, O78 and O112; O112 is bonded to H114 and Ge81; H113 is bonded to O57.", "eV": {"r²SCAN+rVV10": -0.28, "HSE06-D3(BJ)": -0.16, "rev-vdW-DF2": -0.21, "RPBE": 0.15}, "agreement": "The slab's 3 methods with dispersion agree on the sign, and span 0.12 eV, or 43% of r²SCAN+rVV10's value. RPBE, without dispersion, has the opposite sign to r²SCAN+rVV10."}], "rate_constants": {"about": "log₁₀ of rates in s⁻¹ over one saddle at one site, by harmonic transition-state theory. Each takes its method's energies, and r²SCAN+rVV10's quantum vibrations of the atoms that the zero-point terms cover, with those under 50 cm⁻¹ raised to that. The spread is that of the methods with dispersion. It isn't the whole error, since tunnelling, other paths, anharmonic motion and the other atoms' entropy are left out. None is given where a barrier is too low for the theory, or from a molecule that the method binds by under 3kT. They haven't been checked against measurements, and aren't rates of growth or etching.", "tables": [{"of": "From the gas over the saddle. It's for a free site and an ideal gas at 1 Torr, and holds while adsorbed molecules mostly desorb again. None is given where they would mostly fill the site.", "rates": [{"celsius": 25, "log10_per_second": {"r²SCAN+rVV10": null, "CCSD(T) on a cluster": -14.2, "HSE06-D3(BJ)": -11.0, "rev-vdW-DF2": -8.4, "RPBE": -17.0, "ωB97M-V on a cluster": -11.7}}, {"celsius": 250, "log10_per_second": {"r²SCAN+rVV10": -3.8, "CCSD(T) on a cluster": -7.4, "HSE06-D3(BJ)": -5.5, "rev-vdW-DF2": -4.1, "RPBE": -9.0, "ωB97M-V on a cluster": -5.9}, "spread_in_decades": 3.6}, {"celsius": 600, "log10_per_second": {"r²SCAN+rVV10": -1.5, "CCSD(T) on a cluster": -3.6, "HSE06-D3(BJ)": -2.5, "rev-vdW-DF2": -1.7, "RPBE": -4.6, "ωB97M-V on a cluster": -2.8}, "spread_in_decades": 2.1}]}, {"of": "From the adsorbed complex over the saddle. The molecule can desorb instead, so this doesn't rank gases by how readily they react.", "rates": [{"celsius": 25, "log10_per_second": {"r²SCAN+rVV10": -8.6, "CCSD(T) on a cluster": -13.9, "HSE06-D3(BJ)": -10.8, "rev-vdW-DF2": -8.1, "RPBE": -11.4, "ωB97M-V on a cluster": -11.4}, "spread_in_decades": 5.8}, {"celsius": 250, "log10_per_second": {"r²SCAN+rVV10": 0.2, "CCSD(T) on a cluster": -2.9, "HSE06-D3(BJ)": -1.1, "rev-vdW-DF2": 0.4, "RPBE": -1.4, "ωB97M-V on a cluster": -1.5}, "spread_in_decades": 3.3}, {"celsius": 600, "log10_per_second": {"r²SCAN+rVV10": 4.8, "CCSD(T) on a cluster": 3.0, "HSE06-D3(BJ)": 4.0, "rev-vdW-DF2": 4.9, "RPBE": 3.8, "ωB97M-V on a cluster": 3.8}, "spread_in_decades": 1.9}]}, {"of": "Backwards from the path's end over the saddle.", "rates": [{"celsius": 25, "log10_per_second": {"r²SCAN+rVV10": 2.2, "CCSD(T) on a cluster": -1.3, "HSE06-D3(BJ)": 0.9, "rev-vdW-DF2": 2.8, "RPBE": 0.1, "ωB97M-V on a cluster": 0.0}, "spread_in_decades": 4.1}, {"celsius": 250, "log10_per_second": {"r²SCAN+rVV10": 6.5, "CCSD(T) on a cluster": 4.6, "HSE06-D3(BJ)": 5.8, "rev-vdW-DF2": 6.9, "RPBE": 5.3, "ωB97M-V on a cluster": 5.3}, "spread_in_decades": 2.3}, {"celsius": 600, "log10_per_second": {"r²SCAN+rVV10": 8.8, "CCSD(T) on a cluster": 7.6, "HSE06-D3(BJ)": 8.4, "rev-vdW-DF2": 9.0, "RPBE": 8.1, "ωB97M-V on a cluster": 8.1}, "spread_in_decades": 1.4}]}]}, "states": {"about": "All of these are r²SCAN+rVV10's, unless a key names another method. An atom's number is its place in the cell, and a bonded neighbour is any atom within about 1.3 times the sum of the covalent radii, which at a saddle can be a mere contact. Energies count from the surface before the step, with any arriving gas far away. An imaginary wavenumber is from DFT's curvature along a direction that the optimiser's model gave, so its size is roughly a lower limit. Stiff vibrations are the harmonic ones above 1300 cm⁻¹, of the atoms around the reacting bonds alone. A slab's gap and edges are those of the whole thin slab at its k-points, surface states and underside included, so they aren't the material's own. Where a molecule has no bound empty level, its LUMO is a state of its box. The dipole is the whole cell's, and is positive where its positive end is on top. Bader's charges are from VASP's smooth valence density, in basins that critic2 found, and in tests lay up to 0.23 e from those of our DFT code (about 6% of Si's, and 10% of H's). ", "in_order": [{"state": "the surface before the step", "is": "a minimum", "lengths_Å": {"Ge81–O57": 1.73}, "bonded_neighbours_Å": {"O57": "Si53 1.62, Ge81 1.73", "Ge81": "F111 1.71, O85 1.73, O57 1.73, O78 1.73"}, "bader_charges_e": {"O57": -1.45, "Ge81": 2.59}, "gap_eV": {"r²SCAN+rVV10": 6.29, "HSE06-D3(BJ)": 7.53}, "band_edges_from_the_vacuum_eV": {"r²SCAN+rVV10": {"highest_filled": -8.28, "lowest_empty": -1.99}, "HSE06-D3(BJ)": {"highest_filled": -9.2, "lowest_empty": -1.67}}, "dipole_e_Å": -0.12, "angles_deg": {"Ge81–O57–Si53": 135}}, {"state": "the arriving gas", "is": "a molecule of H₂O", "lengths_Å": {"O112–H113": 0.96}, "stiff_vibrations_per_cm": [1629, 3778, 3882], "bonded_neighbours_Å": {"O112": "H113 0.96, H114 0.96", "H113": "O112 0.96"}, "bader_charges_e": {"O112": -1.25, "H113": 0.62}, "homo_lumo_gap_eV": {"r²SCAN+rVV10": 7.19, "HSE06-D3(BJ)": 7.95}}, {"state": "the adsorbed complex", "is": "a minimum off the path, the lowest that was found with the gas whole, which may lie at another site", "energy_eV": -0.72, "lengths_Å": {"O112–H113": 0.97, "O112–H102": 1.67, "H114–F111": 1.97}, "stiff_vibrations_per_cm": [1665, 3671, 3767], "bonded_neighbours_Å": {"H102": "O98 1.00", "F111": "Ge81 1.72", "O112": "H114 0.97, H113 0.97", "H113": "O112 0.97", "H114": "O112 0.97"}, "bader_charges_e": {"H102": 0.68, "F111": -0.72, "O112": -1.32, "H113": 0.67, "H114": 0.68, "sum over the atoms from the gas": 0.03}, "gap_eV": {"r²SCAN+rVV10": 5.93, "HSE06-D3(BJ)": 7.25}, "dipole_e_Å": -0.25}, {"state": "the path's start", "is": "a minimum", "energy_eV": -0.13, "lengths_Å": {"Ge81–O112": 2.07, "O57–H113": 2.63, "O112–H113": 0.98, "Ge81–O57": 1.79}}, {"state": "the saddle", "is": "a saddle", "energy_eV": 0.59, "lengths_Å": {"Ge81–O112": 1.87, "O57–H113": 1.27, "O112–H113": 1.17, "Ge81–O57": 2.11}, "angles_deg": {"H113–O112–Ge81": 82, "O57–Ge81–O112": 69, "O112–H113–O57": 137, "Ge81–O57–H113": 71}, "imaginary_wavenumber_per_cm": 839, "stiff_vibrations_per_cm": [1377, 1877, 3477], "bonded_neighbours_Å": {"O57": "Si53 1.63, Ge81 2.11", "Ge81": "O85 1.73, O78 1.73, O112 1.87, O57 2.11, F111 1.74", "O112": "H114 0.98, H113 1.17, Ge81 1.87", "H113": "O112 1.17"}, "bader_charges_e": {"O57": -1.47, "Ge81": 2.6, "O112": -1.27, "H113": 0.65, "sum over the atoms from the gas": 0.07}, "gap_eV": {"r²SCAN+rVV10": 6.06, "HSE06-D3(BJ)": 7.26}, "dipole_e_Å": 0.01}, {"state": "the path's end", "is": "a minimum", "energy_eV": -0.1, "lengths_Å": {"Ge81–O112": 1.75, "O57–H113": 0.98, "O112–H113": 1.83, "Ge81–O57": 2.99}, "stiff_vibrations_per_cm": [3508, 3605], "bonded_neighbours_Å": {"O57": "H113 0.98, Si53 1.62", "Ge81": "O85 1.71, O78 1.72, O112 1.75, F111 1.72", "O112": "H114 0.97, Ge81 1.75", "H113": "O57 0.98"}, "bader_charges_e": {"O57": -1.49, "Ge81": 2.59, "O112": -1.27, "H113": 0.68, "sum over the atoms from the gas": 0.09}, "gap_eV": {"r²SCAN+rVV10": 6.12, "HSE06-D3(BJ)": 7.28}, "dipole_e_Å": 0.12}]}, "structures": {"about": "Positions in Å of the reacting groups and the atoms that hold them, with the vacuum along +z. The minima and saddles are r²SCAN+rVV10's. The slab is periodic in its plane, so two bonded atoms may be printed a cell apart.", "the path's start": "Si53 6.27 9.93 11.30; O57 5.27 11.09 11.77; O78 3.61 13.15 12.52; Ge81 5.01 12.27 13.10; O85 6.48 13.22 12.86; F111 4.98 12.77 14.77; O112 4.06 10.68 14.02; H113 4.23 9.75 13.78; H114 3.11 10.82 14.19", "the saddle": "Si53 6.27 9.94 11.31; O57 5.17 11.04 11.81; O78 3.67 13.39 12.42; Ge81 4.97 12.59 13.23; O85 6.57 13.17 12.90; F111 4.78 13.35 14.79; O112 4.32 10.97 13.91; H113 4.55 10.60 12.82; H114 3.38 11.03 14.16", "the path's end": "Si53 6.26 9.87 11.26; O57 5.09 10.94 11.58; O78 3.60 13.61 12.40; Ge81 4.82 13.19 13.53; O85 6.43 13.38 12.96; F111 4.57 14.30 14.82; O112 4.54 11.57 14.15; H113 4.76 10.85 12.49; H114 3.59 11.44 14.32"}, "notes_on_the_results": {"doubts": ["The path's start lies 0.59 eV above the adsorbed complex. No path up to it was converged, so a higher saddle may lie there."]}, "run_times": ["search for the lowest product with the learned potential PET-MAD and D3(BJ) (114 atoms): 512 s on 16 vCPUs (AMD EPYC).", "search for the step's paths with the learned potential PET-MAD and D3(BJ) (114 atoms): 2,909 s on 16 vCPUs (Intel Xeon).", "starts for a second search with the learned potential PET-MAD and D3(BJ) (114 atoms): 334 s on 8 vCPUs (AMD EPYC).", "searches for saddles and their ends with a learned potential, and not DFT (114 atoms): 137 s on one shared H100.", "first guesses at the step's saddles with the learned potential PET-MAD and D3(BJ) (114 atoms): 519 s on 16 vCPUs (AMD EPYC).", "relaxations with a learned potential, and not DFT (114 atoms): 34 s on one shared H100.", "checks of the proposed structures with the learned potential PET-MAD and D3(BJ) (114 atoms): 46 s on 8 vCPUs (AMD EPYC).", "single points of a molecule or a capped cluster in HSE06-D3(BJ), ωB97M-V, r²SCAN+rVV10, in a triple-zeta basis, in PySCF, 5 runs (3 to 14 atoms): 12 to 97 s each on 8 vCPUs (AMD EPYC, Intel Xeon).", "CCSD(T) of a molecule or a capped cluster in a triple-zeta basis, with MP2 in a quadruple-zeta one, in PySCF, 4 runs (11 to 14 atoms): 153 to 363 s each on 16 vCPUs (AMD EPYC, Intel Xeon).", "CCSD(T) of a molecule or a capped cluster in a triple-zeta basis, with MP2 in a quadruple-zeta one, in PySCF (3 atoms): 6 s on 8 vCPUs (AMD EPYC)."]}